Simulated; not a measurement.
{"formula": "YMgAg6", "space_group": "C2/m", "property": "relaxed structure and formation energy", "method": {"name": "r²SCAN", "program": "dft", "known_error": "On alloys and other crystals with few anions or none in our tests, it missed measured formation enthalpies by 0.05 eV per atom and volumes by 1.5% on average. Its competing phases and elements may have used any of our builds. Put on one zero, their energies agreed within 0.13 meV per atom in nine of ten, but about one magnetic run in fifty ended in another state."}, "notes": ["A learned potential took the relaxation's first steps, and DFT finished it. No distortion of lower symmetry was looked for, except any that an order of spins or orbitals brings, so the crystal may be unstable against one.", "The hull is built from a list of measured and predicted phases of these elements, in the same method. Most of those were relaxed by a learned potential and then loosely by DFT, which in a few left the potential's cell as it was.", "In our tests the cohesive energies of 22 transition metals missed by 0.4 eV per atom on average, and a compound carries its elements' errors in proportion.", "The states at the Fermi level are averaged over about 0.1 eV.", "A label such as Ag1 counts that element's sites, in the structure's order.", "The formation energy is relative to hcp Y (ferromagnetic in r²SCAN, unlike the real metal; the moments lower that metal by about 40 meV per Y atom), hcp Mg and fcc Ag.", "Our list of phases has no other structure of this formula, so none was compared."], "structure": {"cell": {"a": 9.3, "b": 4.281, "c": 8.462, "beta": 116.81}, "sites": [["Y", "2a", 0, 0, 0], ["Mg", "2c", 0, 0, 0.5], ["Ag", "4i", 0.2473, 0, 0.8611], ["Ag", "4i", 0.2512, 0, 0.3855], ["Ag", "4i", 0.4936, 0, 0.2565]], "relaxed_in": "r²SCAN", "before_relaxation": {"source": "a calculated one from the Alexandria database", "space_group": "C2/m", "cell": {"a": 9.629, "b": 4.159, "c": 8.61, "beta": 116.32}, "sites": [["Y", "2a", 0, 0, 0], ["Mg", "2c", 0, 0, 0.5], ["Ag", "4i", 0.2451, 0, 0.8656], ["Ag", "4i", 0.2513, 0, 0.3813], ["Ag", "4i", 0.4988, 0, 0.262]]}}, "values": {"formation_energy_eV_per_atom": -0.164, "energy_above_hull_meV_per_atom": 36, "cohesive_energy_eV_per_atom": 3.04, "band_gap_eV": 0.0, "states_at_fermi_level_per_eV_per_atom": 0.4, "unenhanced_sommerfeld_coefficient_mJ_per_K2_per_mol_of_atoms": 0.95, "density_g_per_cm3": 8.4, "volume_Å3_per_atom": 18.79, "magnetic_order": "none", "dimensions_of_bonding": 3, "is_polar": false, "nearest_neighbours_Å": {"Ag–Ag": 2.88, "Mg–Ag": 2.88, "Y–Ag": 3.0}, "neighbours": {"Y": "12 Ag at 3.00 to 3.07 Å [cuboctahedron]", "Mg": "12 Ag at 2.88 to 2.98 Å [cuboctahedron]", "Ag1": "1 Mg at 2.88 Å, 8 Ag at 2.93 to 3.16 Å and 3 Y (2 at 3.00 and 1 at 3.02 Å) [cuboctahedron]", "Ag2": "8 Ag at 2.88 to 3.03 Å, 3 Mg (1 at 2.90 and 2 at 2.98 Å) and 1 Y at 3.04 Å [cuboctahedron]", "Ag3": "8 Ag at 2.88 to 3.09 Å, 2 Mg at 2.95 Å and 2 Y at 3.07 Å [cuboctahedron]"}, "lowest_mixture_of_other_formulas": [{"formula": "Y14Ag51", "space_group": "P-6", "share_of_atoms": 0.58, "formation_energy_eV_per_atom": -0.239, "structure_is_from": "the Materials Project"}, {"formula": "MgAg3", "space_group": "Cmcm", "share_of_atoms": 0.339, "formation_energy_eV_per_atom": -0.13, "structure_is_by_analogy": true}, {"formula": "MgAg", "space_group": "Pm-3m", "share_of_atoms": 0.08, "formation_energy_eV_per_atom": -0.211, "structure_is_from": "the Materials Project"}], "energy_above_that_mixture_meV_per_atom": 36}, "notes_on_the_results": {"notes": ["No lower state came from starting with parallel or opposed spins."]}, "run_times": {"relaxation_and_ground_state": ["The learned potential PET-MAD, first guess at the structure, which DFT may not use (8 atoms): 11 s on 4 vCPUs (AMD EPYC).", "r²SCAN single point, 7 runs (8 atoms): from 12 s (240 k-points, light settings) to 27 s (240 k-points, spin-polarised, light settings) on 4 vCPUs (AMD EPYC), summing to 2.1 min.", "r²SCAN single point, 5 runs: from 13 s to 19 s (both of those: 16 atoms, 120 k-points, spin-polarised, light settings) on 16 vCPUs (AMD EPYC), summing to 76 s.", "r²SCAN relaxation, 2 runs (8 atoms, 5 steps): 11 s (288 k-points) and 18 s (576 k-points) on 16 vCPUs (AMD EPYC).", "r²SCAN single point with band energies (8 atoms, 375 k-points, bands at 432 k-points): 14 s on 16 vCPUs (AMD EPYC).", "Together these used 41 vCPU-minutes."]}}